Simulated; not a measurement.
{"formula": "C12H6F6N2O", "space_group": "C2/c", "property": "Bader charges", "method": {"name": "r²SCAN+rVV10, with Bader's analysis of the density", "program": "our DFT code", "known_error": "In our tests on over 100 crystals, our DFT code's and VASP's mean charges of an element differed by 0.01 e in the median, and by about 0.3 e at most, in perchlorates, where our DFT code's match a calculation with all the electrons."}, "notes": ["Sites are numbered by element in the order of the structure's list, and are given only where an element's atoms differ by 0.05 e or more.", "A Bader charge is not an oxidation state: in a salt it's usually smaller, and in an alloy it also counts how the atoms share the space.", "Our own script averages the atoms' charges, and gives any maximum of the density on a bond between two like atoms of a non-metal or metalloid to those atoms.", "The remaining notes are on the crystal's structure and ground state.", "In a crystal of molecules, the gap in r²SCAN+rVV10 was typically 35 to 45% narrower than by G₀W₀ in our tests."], "structure": {"cell": {"a": 10.681, "b": 11.455, "c": 10.058, "beta": 113.3}, "sites": [["C", "8f", 0.0059, 0.1896, 0.0482], ["C", "8f", 0.0696, 0.4433, 0.8744], ["C", "8f", 0.0799, 0.294, 0.0246], ["C", "8f", 0.1934, 0.4891, 0.9694], ["C", "8f", 0.2047, 0.3289, 0.1273], ["C", "8f", 0.2385, 0.0699, 0.9021], ["H", "8f", 0.1413, 0.0383, 0.8257], ["H", "8f", 0.233, 0.4323, 0.441], ["H", "8f", 0.2563, 0.2789, 0.2251], ["O", "4e", 0, 0.4954, 0.25], ["N", "8f", 0.0117, 0.3493, 0.9], ["F", "8f", 0.0413, 0.1193, 0.5687], ["F", "8f", 0.085, 0.1244, 0.1607], ["F", "8f", 0.1041, 0.2224, 0.4261]], "relaxed_in": "r²SCAN+rVV10", "starting_structure": "a measured one from the Crystallography Open Database"}, "values": {"mean_charges_e": {"C": 0.6, "H": 0.11, "O": -1.2, "N": -1.29, "F": -0.68}, "charges_of_unlike_sites_e": {"C1": 1.85, "C2": 1.15, "C3": 0.59, "C4": 0.03, "C5": 0.0, "C6": -0.01}, "mean_basin_volumes_Å3": {"C": 8.8, "H": 6.2, "O": 14.9, "N": 16.2, "F": 14.8}}, "ground_state": {"method": "r²SCAN+rVV10", "program": "our DFT code", "energy_above_hull_meV_per_atom": 268, "magnetic_order": "none"}, "notes_on_the_results": {"notes": ["The remaining notes are on the crystal's structure and ground state.", "Its volume ends 6% smaller than in the measured structure from which it began. The calculation leaves out thermal and zero-point expansion."]}, "run_times": {"this_property": ["Our DFT code, r²SCAN+rVV10 single point with Bader charges (54 atoms, 96 k-points): 28 s on 16 vCPUs (AMD EPYC)."]}}